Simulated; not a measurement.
{"formula": "Ta4Ni2N", "space_group": "Fd-3m", "property": "orbital make-up of the electronic states", "method": {"name": "r²SCAN, with Löwdin's projections of the states", "program": "our DFT code", "known_error": "In our tests on 61 crystals, our DFT code and VASP agreed within 0.05 eV on a centre and 1 point on a share nine times in ten, but another choice of orbitals often changes a share by 10 to 60% of itself, and typically moves a centre by 0.1 eV, or by 0.3 for an early metal's d and 0.7 for a metal's p."}, "notes": ["Our DFT code projects the states on free atoms' orbitals, made orthogonal by Löwdin's method, and our own script averages over energy, so counts and shares are approximate.", "A shell's centre is the mean energy of the middle 80% of its filled states, over all its element's atoms, and its marks are the means around their 10% and 90% points. Its count includes its share of the bonds, so a formally empty shell has one too.", "What a shell has below the lowest energy that is counted, as in the 2s bands of N, O and F, is left out, so its count can be short.", "Energies are from the Fermi level, and states are counted down to −12 eV. A shell may have gaps between its marks, so its centre is a mean and needn't be a level. Weight in a distant band can pull a mark far out, and the centre too.", "Densities of states are of both spins, and are converged to about 5%, except beside narrow peaks and in dips. Those at the Fermi level are averaged over about 0.1 eV, so beside a steep edge they take in its tail.", "The rest of the states lies in shells that aren't named, such as most elements' outer s, or in no orbital, as between the atoms. Most metals' empty p shells aren't projected on, so their neighbours' counts and shares take in part of that weight.", "These states are calculated without spin–orbit coupling, which would split Ta 5d."], "structure": {"origin_choice": 2, "cell": {"a": 11.537}, "sites": [["Ta", "16c", 0, 0, 0], ["Ta", "48f", 0.441, 0.125, 0.125], ["Ni", "32e", 0.205, 0.205, 0.205], ["N", "16d", 0.5, 0.5, 0.5]], "relaxed_in": "r²SCAN", "starting_structure": "a calculated one from the Materials Project"}, "values": {"filled_shells": {"Ta 5d": {"electrons_per_atom": 3.9, "centre_eV": -2.59, "lower_mark_eV": -5.9, "upper_mark_eV": -0.3}, "Ni 3d": {"electrons_per_atom": 8.8, "centre_eV": -2.31, "lower_mark_eV": -3.8, "upper_mark_eV": -0.7}, "N 2p": {"electrons_per_atom": 4.1, "centre_eV": -6.49, "lower_mark_eV": -7.9, "upper_mark_eV": -4.1}}, "states_at_the_fermi_level_per_eV_per_atom": 0.62, "mean_states_per_eV_per_atom_in_ranges_from_the_fermi_level": {"−1.5 to 0 eV": 0.91, "−0.3 to 0 eV": 1.05, "0 to 0.3 eV": 0.44, "0 to 1.5 eV": 0.4}, "shares_at_the_fermi_level_percent": {"Ta 5d": 60, "Ni 3d": 32, "N 2p": 2, "the rest": 7}, "states_at_the_fermi_level_per_eV_per_atom_of_its_element": {"Ta 5d": 0.65, "Ni 3d": 0.69, "N 2p": 0.074}}, "ground_state": {"method": "r²SCAN", "program": "our DFT code", "energy_above_hull_meV_per_atom": 0, "magnetic_order": "none"}, "notes_on_the_results": {"notes": ["Within 1.5 eV of the Fermi level the density of states, per eV and atom and averaged over about 0.1 eV, is highest (1.41) at −0.45 eV. It stays above half of that from −0.72 to −0.03 eV. Within 1.5 eV of the Fermi level it is lowest (0.20) at +0.40 eV."]}, "run_times": {"this_property": ["Our DFT code, r²SCAN single point with density of states (28 atoms, 6×6×6 k-mesh, 10×10×10 k-mesh for the density of states): 44 s on 16 vCPUs (AMD EPYC)."]}}